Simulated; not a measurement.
{"formula": "TiNi12Ga3", "space_group": "P4/mmm", "property": "orbital make-up of the electronic states", "method": {"name": "r²SCAN, with Löwdin's projections of the states", "program": "our DFT code", "known_error": "In our tests on 61 crystals, our DFT code and VASP agreed within 0.05 eV on a centre and 1 point on a share nine times in ten, but another choice of orbitals often changes a share by 10 to 60% of itself, and typically moves a centre by 0.1 eV, or by 0.3 for an early metal's d and 0.7 for a metal's p."}, "notes": ["Our DFT code projects the states on free atoms' orbitals, made orthogonal by Löwdin's method, and our own script averages over energy, so counts and shares are approximate.", "A shell's centre is the mean energy of the middle 80% of its filled states, over all its element's atoms, and its marks are the means around their 10% and 90% points. Its count includes its share of the bonds, so a formally empty shell has one too.", "Energies are from the Fermi level, and states are counted down to −12 eV, or −17 for Ti 3d, Ga 4s and Ga 4p. A shell may have gaps between its marks, so its centre is a mean and needn't be a level. Weight in a distant band can pull a mark far out, and the centre too.", "Densities of states are of both spins, and are converged to about 5%, except beside narrow peaks and in dips. Those at the Fermi level are averaged over about 0.1 eV, so beside a steep edge they take in its tail.", "The rest of the states lies in shells that aren't named, such as most elements' outer s, or in no orbital, as between the atoms. Most metals' empty p shells aren't projected on, so their neighbours' counts and shares take in part of that weight."], "caution": "The crystal's structure or ground state is in some doubt; see the notes after the results.", "structure": {"cell": {"a": 3.553, "c": 14.126}, "sites": [["Ti", "1a", 0, 0, 0], ["Ni", "1c", 0.5, 0.5, 0], ["Ni", "1d", 0.5, 0.5, 0.5], ["Ni", "2h", 0.5, 0.5, 0.251], ["Ni", "4i", 0, 0.5, 0.1265], ["Ni", "4i", 0, 0.5, 0.3753], ["Ga", "1b", 0, 0, 0.5], ["Ga", "2g", 0, 0, 0.2519]], "relaxed_in": "r²SCAN", "starting_structure": "a calculated one from the Alexandria database"}, "values": {"filled_shells": {"Ti 3d": {"electrons_per_atom": 3.0, "centre_eV": -2.75, "lower_mark_eV": -4.6, "upper_mark_eV": -0.9}, "Ni 3d": {"electrons_per_atom": 8.8, "centre_eV": -2.03, "lower_mark_eV": -3.8, "upper_mark_eV": -0.7}, "Ga 4s": {"electrons_per_atom": 1.3, "centre_eV": -7.43, "lower_mark_eV": -9.9, "upper_mark_eV": -2.1}, "Ga 4p": {"electrons_per_atom": 2.5, "centre_eV": -4.37, "lower_mark_eV": -7.4, "upper_mark_eV": -1.8}}, "states_at_the_fermi_level_per_eV_per_atom": 0.6, "mean_states_per_eV_per_atom_in_ranges_from_the_fermi_level": {"−1.5 to 0 eV": 1.85, "−0.3 to 0 eV": 0.54, "0 to 0.3 eV": 0.56, "0 to 1.5 eV": 0.53}, "shares_at_the_fermi_level_percent": {"Ni 3d": 85, "Ga 4p": 4, "Ti 3d": 3, "Ga 4s": 2, "the rest": 6}, "states_at_the_fermi_level_per_eV_per_atom_of_its_element": {"Ti 3d": 0.24, "Ni 3d": 0.68, "Ga 4s": 0.065, "Ga 4p": 0.12}}, "ground_state": {"method": "r²SCAN", "program": "our DFT code", "energy_above_hull_meV_per_atom": 0, "magnetic_order": "ferromagnetic", "kind_of_order_is_decided_in_this_method": false}, "notes_on_the_results": {"notes": ["Within 1.5 eV of the Fermi level the density of states, per eV and atom and averaged over about 0.1 eV, is highest (2.81) at −1.35 eV. Within 1.5 eV of the Fermi level it is lowest (0.27) at +0.50 eV.", "The remaining notes are on the crystal's structure and ground state.", "The magnetic order is undecided, since the lowest states are too close to rank with confidence. DFT often gives a metal weak moments that the real one lacks, so this one's may not be real."]}, "run_times": {"this_property": ["Our DFT code, r²SCAN single point with density of states (16 atoms, 300 k-points, 1,805-point k-mesh for the density of states, spin-polarised): 61 s on 16 vCPUs (AMD EPYC)."]}}